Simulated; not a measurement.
{"formula": "SrRuO3", "space_group": "I4/mcm", "property": "pair of antisites", "of": {"defect": "Ru and Sr on each other's sites", "charge": 0}, "method": {"name": "r²SCAN supercell, relaxed in a fixed cell", "program": "dft", "known_error": "It wasn't checked against measurement; in seven tests a larger cell changed it by up to 0.34 eV, and may change it by more where the two atoms aren't neighbours or leave their sites."}, "notes": ["Two nearby atoms of unlike elements, from among Ru and Sr, were exchanged in a ferromagnetic supercell of 60 atoms that repeats every 9.6 Å, and all atoms were relaxed in the fixed cell.", "The remaining notes are on the crystal's structure and ground state.", "A real form can lie above another if it is made at high pressure or temperature. DFT can also misrank two forms, as r²SCAN puts rutile above anatase, and hcp Co above bcc.", "Without a U, r²SCAN can turn an insulating oxide or halide with moments into a metal.", "r²SCAN can give a metal moments that are too large, or that the real one lacks, and can choose the wrong order."], "caution": "The crystal's structure or ground state is in some doubt; see the notes after the results.", "values": {"energy_to_exchange_two_nearby_atoms_eV": 5.54}, "structure": {"cell": {"a": 5.519, "c": 7.965}, "sites": [["Sr", "4b", 0, 0.5, 0.25], ["Ru", "4c", 0, 0, 0], ["O", "4a", 0, 0, 0.25], ["O", "8h", 0.2059, 0.7059, 0]], "relaxed_in": "r²SCAN", "starting_structure": "a calculated one from the Materials Project"}, "ground_state": {"method": "r²SCAN", "program": "dft", "energy_above_hull_meV_per_atom": 6, "magnetic_order": "ferromagnetic"}, "notes_on_the_results": {"notes": ["The pair is Ru–Sr (3.40 Å), whose exchange takes 5.54 eV.", "The mean distance to the atoms that were nearest to each site goes from 1.98 to 2.26 Å with Sr on Ru's site (6 O) and from 2.66 to 2.54 Å with Ru on Sr's site (8 O, which end at 2.12 to 3.30 Å). The distances that shorten by 0.4 Å or more, to under 3.6 Å, are 1 O–Ru from 2.56 to 2.12 Å, 2 O–Ru from 2.76 to 2.23 Å, 1 O–O from 3.90 to 3.04 Å, 4 O–O from 3.90 to 3.35 Å, 3 O–O from 4.04 to 3.45 Å, 1 O–O from 3.90 to 3.43 Å and 2 more, which may include new bonds. Besides, 2 O move by 0.6 to 0.7 Å.", "The exchanged atoms' moments: Ru −2.8 μB, against +1.1 on its own site. Each is counted in a sphere whose size follows the atom's shortest bond, so part of a change can come from that. It changes the crystal's net moment by −5.99 μB.", "The swap is set against the supercell relaxed without it, which lies 0.08 eV under the undistorted crystal. A learned potential (PET-OMat) finds the crystal itself ready to distort, as DFT does, so DFT started from the undistorted crystal. Other minima weren't looked for, and one may be lower.", "The remaining notes are on the crystal's structure and ground state.", "The crystal lies 6 meV per atom above another structure of this formula, one from the Materials Project in space group Pnma.", "The Ru ions lie on a symmetry axis and, by a rough count from the net moment, may have their d level partly filled, and no run started from a Jahn–Teller distortion that alternates from ion to ion. So r²SCAN could have missed a gap that needs such a distortion, or an order of the orbitals or charges.", "The ground state leaves out spin–orbit coupling, which is strong on Ru, and can change or remove the moments, and with them the order and any gap."]}, "run_times": {"this_property": ["The learned potential PET-OMat, relaxations of a supercell with an antisite pair (60 atoms, 1 defect position): 33 s on 16 vCPUs (Intel Xeon).", "r²SCAN relaxation in a fixed cell, 3 runs (60 atoms, 3×3×3 k-mesh, spin-polarised): from 2.1 min (5 steps) to 4.5 min (9 steps) on 16 vCPUs (AMD EPYC), summing to 10 min.", "r²SCAN single point, 3 runs (spin-polarised): from 33 s (10 atoms, 1,296 k-points) to 8.7 min (60 atoms, 216 k-points) on 16 vCPUs (AMD EPYC), summing to 11 min.", "r²SCAN single point (10 atoms, 162 k-points, spin-polarised): 21 s on 4 vCPUs (AMD EPYC).", "r²SCAN single point (60 atoms, 216 k-points, spin-polarised): 7.8 min on 32 vCPUs (AMD EPYC).", "Together these used 10 vCPU-hours.", "Its runs, timed or not, include those on the perfect crystal."]}}